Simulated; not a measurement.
{"series": "Ta in place of Si at the dislocations of 3C-SiC", "what_changes": "the dislocation", "about": "These values are gathered from the members' own records, and the series may have further members that aren't given here. A pair of members is compared in the methods that have both. The methods disagree on it if two put it in opposite orders, each by more than any stated margin, and it's otherwise too close to tell if one is within that margin. Signs are counted likewise. A percentage is null where the mean size is within the margin. Agreement between methods doesn't show that they're right.", "quantities": [{"quantity": "the binding energy at the best place found, with the Fermi level at mid-gap unless a note says otherwise, in eV (positive for attraction)", "methods_and_checks": ["Plane-wave PAW DFT, on periodic arrays of dislocations 1 to 4 nm apart. r²SCAN relaxed the structures, and the other methods are single points. This kind of calculation missed its small check against measurements. In Si, r²SCAN binds neutral O 44% and neutral B 90% more strongly than measured, and neutral Au 53% more weakly, though measurements average over sites. A weaker check of sites, mostly against images of nitride alloys, passed with 9 of 10: in eight cases in GaN, AlN and diamond (four from one experiment) r²SCAN puts the solute on the observed side of the core, as its size alone would, and in GaN it picks the dislocation that gathers more Al, but not the one that gathers more Mg. Binding energies in other hosts, and the charge levels, are unchecked."], "members": [{"member": "90° Shockley partial (C core; double period)", "note": "Its charge is +1 at the core and +1 in the perfect crystal.", "r²SCAN": 0.94, "HSE06": 0.96, "dielectric-dependent r²SCAN hybrid": 0.98}, {"member": "90° Shockley partial (Si core; double period)", "note": "Its charge is +1 at the core and +1 in the perfect crystal.", "r²SCAN": 0.9, "HSE06": 0.88, "dielectric-dependent r²SCAN hybrid": 0.92}, {"member": "30° Shockley partial (C core)", "note": "Its charge is +1 at the core and +1 in the perfect crystal.", "r²SCAN": 0.93, "HSE06": 0.95, "dielectric-dependent r²SCAN hybrid": 0.96}, {"member": "30° Shockley partial (Si core)", "note": "Its charge is +1 at the core and +1 in the perfect crystal.", "r²SCAN": 0.71, "HSE06": 0.72, "dielectric-dependent r²SCAN hybrid": 0.74}, {"member": "Lomer edge dislocation (C core)", "note": "Its charge is +1 at the core and +1 in the perfect crystal. Its record lists doubts.", "r²SCAN": 1.33, "HSE06": 1.36, "dielectric-dependent r²SCAN hybrid": 1.36}, {"member": "Lomer edge dislocation (Si core)", "note": "Its charge is +1 at the core and +1 in the perfect crystal. Its record lists doubts.", "r²SCAN": 1.47, "HSE06": 1.47, "dielectric-dependent r²SCAN hybrid": 1.49}, {"member": "perfect screw dislocation (glide set)", "note": "Its charge is +1 at the core and +1 in the perfect crystal.", "r²SCAN": 1.22, "HSE06": 1.23, "dielectric-dependent r²SCAN hybrid": 1.24}], "agreement": {"margin": 0.03, "all methods": {"on_each_member's_sign": {"agree": 7, "disagree": 0}, "on_each_pair's_order": {"agree": 19, "disagree": 0, "too_close_to_tell": 2}}, "HSE06 against r²SCAN": {"on_each_member's_sign": {"agree": 7, "disagree": 0}, "on_each_pair's_order": {"agree": 19, "disagree": 0, "too_close_to_tell": 2}, "mean_difference": 0.01, "mean_absolute_difference_as_percent_of_the_mean_size": 1.5, "mean_absolute_difference_in_changes_between_members_as_percent_of_their_mean_size": 5.8}, "dielectric-dependent r²SCAN hybrid against r²SCAN": {"on_each_member's_sign": {"agree": 7, "disagree": 0}, "on_each_pair's_order": {"agree": 19, "disagree": 0, "too_close_to_tell": 2}, "mean_difference": 0.0271, "mean_absolute_difference_as_percent_of_the_mean_size": 2.5, "mean_absolute_difference_in_changes_between_members_as_percent_of_their_mean_size": 2.6}}}]}